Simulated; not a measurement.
{"material": "amorphous Ge₃₃Se₅₃Te₁₄", "nominal_atomic_percent": {"Ge": 33.0, "Se": 53.0, "Te": 14.0}, "how_its_cells_were_made": "A learned potential (a NEP) cooled 6 melts of about 100 atoms (starting temperature 1200 K) at 0.7 K/ps, under 0.3 GPa, and another, PET-MAD, annealed them. VASP, in r²SCAN+rVV10 without spin, then relaxed each glass's atoms and volume at 0 K. The melts were cooled under a load, which was chosen to bring six trial glasses near their measured densities. So fast a quench leaves more disorder than a real glass has, and the composition may really crystallise or unmix.", "cell": "Number 5 of 6. One cell's values scatter about the glass's.", "atoms_in_the_cell": {"Ge": 33, "Se": 53, "Te": 14}, "structure": {"method": "A learned potential's quench, last relaxed in r²SCAN+rVV10 by our DFT code.", "cubic_cell_side_angstrom": 14.522, "positions_angstrom": {"Ge": [[4.85, 9.95, 4.77], [6.46, 0.62, 7.7], [7.94, 9.02, 11.11], [3.93, 6.65, 4.27], [7.04, 2.59, 10.41], [12.5, 3.32, 5.55], [3.06, 8.14, 7.43], [13.41, 14.15, 11.46], [5.74, 13.77, 4.73], [3.54, 5.92, 0.87], [2.34, 12.96, 12.35], [9.65, 12.86, 7.3], [13.65, 10.44, 2.57], [12.43, 11.42, 13.8], [0.08, 0.02, 4.86], [11.55, 7.14, 2.12], [9.09, 13.18, 3.48], [6.35, 6.27, 9.98], [0.25, 5.82, 7.04], [0.5, 2.35, 7.84], [9.57, 5.0, 4.21], [10.02, 5.82, 11.26], [5.53, 11.83, 12.72], [13.51, 7.91, 14.16], [11.13, 11.53, 10.37], [9.05, 2.63, 12.75], [12.56, 13.16, 4.95], [4.06, 0.22, 0.04], [6.2, 6.74, 3.48], [4.63, 9.16, 0.83], [11.97, 6.88, 9.07], [1.71, 2.9, 13.79], [7.71, 14.22, 0.1]], "Se": [[13.07, 10.8, 4.84], [11.14, 4.84, 2.41], [7.34, 13.38, 12.44], [4.34, 6.31, 6.59], [2.66, 7.91, 14.47], [6.25, 9.58, 13.09], [14.3, 9.98, 13.31], [10.48, 10.89, 12.58], [1.13, 0.22, 6.99], [4.36, 12.32, 0.21], [8.87, 0.58, 7.59], [7.7, 0.44, 4.11], [11.88, 8.78, 7.66], [10.24, 5.2, 8.98], [5.28, 11.86, 3.39], [7.78, 6.56, 11.98], [6.85, 8.29, 8.96], [14.12, 5.9, 9.31], [5.72, 13.04, 7.0], [6.02, 1.06, 1.07], [8.45, 12.31, 1.35], [13.03, 5.66, 5.44], [3.9, 4.17, 13.97], [6.74, 3.23, 12.66], [4.1, 0.95, 4.56], [12.67, 2.6, 7.79], [10.61, 4.4, 13.07], [11.13, 7.81, 14.43], [13.3, 13.62, 13.79], [9.28, 1.84, 10.54], [11.96, 13.41, 7.22], [6.89, 8.67, 4.7], [7.29, 4.65, 3.64], [9.65, 1.1, 14.47], [1.8, 4.05, 6.74], [11.65, 11.07, 1.49], [4.07, 11.91, 10.89], [3.95, 10.3, 6.93], [0.06, 4.47, 0.6], [3.54, 0.77, 12.36], [10.02, 8.48, 3.33], [11.31, 13.87, 10.44], [10.1, 3.09, 5.47], [0.95, 8.0, 6.36], [2.66, 5.14, 3.0], [11.44, 7.73, 11.23], [11.21, 14.26, 3.33], [3.19, 8.81, 3.51], [5.57, 0.84, 9.88], [4.03, 5.92, 10.51], [5.86, 6.9, 1.08], [6.95, 4.32, 8.74], [9.12, 11.32, 9.09]], "Te": [[14.0, 2.27, 3.67], [0.72, 12.98, 10.15], [14.16, 7.72, 2.25], [3.12, 8.2, 10.06], [2.03, 1.16, 1.33], [1.97, 12.95, 4.04], [9.78, 7.22, 5.52], [1.13, 11.82, 1.7], [13.2, 10.26, 9.29], [8.94, 11.36, 5.32], [5.4, 2.48, 6.19], [13.4, 2.25, 11.43], [1.31, 2.57, 10.31], [14.39, 5.8, 12.96]]}}, "density": {"method": "The volume that VASP's r²SCAN+rVV10 gave after the learned potential's quench.", "known_error": "It was about 4% under the measured density in 32 chalcogenide glasses and films.", "g_per_cm3": 4.54}, "thermal_conductivity": {"method": "Calculated by the harmonic theory of Allen and Feldman, in r²SCAN+rVV10 without spin, by our plane-wave PAW DFT code. That relaxed the cell's atoms again at its volume, to 0.003 eV/Å, and found its force constants by perturbation theory, at 300 eV and Γ. They were interpolated to 4×4×4 wavevectors, with the long-ranged forces of the Born charges. A mode's diffusivity sums its couplings to the others by the heat flux, and we gave that sum's delta function a Gaussian's standard deviation of 0.38 meV, which is four spacings of the lower half of the modes. The modes have Bose–Einstein statistics, and the structure is frozen at every temperature. Anharmonicity, the long free paths of sound waves, any electrons' heat and a film's interfaces are left out.", "known_error": "It usually reads low, and it failed its check on changes. For about 35 chalcogenide glasses and films at room temperature, it gave a median of about 0.75 of the measured value, and 0.6 to 1.15 for eight in ten. Most bulk selenides read about 0.7, as did Ge₂Sb₂Te₅, the best-measured film, while one laboratory's films and two Te-rich glasses mostly read high. It followed the changes among bulk Ge–Ga–Se glasses, but among like tellurides it did worse than assuming none. Other temperatures are unchecked, and many such glasses soften or crystallise below 600 K.", "at_300_k_w_per_m_k": 0.154, "along_x_y_and_z_at_300_k_w_per_m_k": [0.144, 0.161, 0.156], "by_temperature_w_per_m_k": {"100 K": 0.137, "150 K": 0.146, "200 K": 0.15, "250 K": 0.153, "300 K": 0.154, "400 K": 0.155, "500 K": 0.156, "600 K": 0.156}}, "dielectric_response": {"method": "Perturbation theory in r²SCAN+rVV10 by our DFT code, on one shifted k-point, with the ions' part from the harmonic modes at Γ. One soft mode can dominate that part in a cell.", "known_error": "These weren't checked against measurements, and defect levels in a quenched cell's gap can inflate them. In 99 chalcogenide cells the electronic constant was a median 6% above that of a method in VASP, and the static one 9%.", "electronic_dielectric_constant": 8.03, "static_dielectric_constant": 13.4, "mean_born_charges_e": {"Ge": 2.37, "Se": -1.35, "Te": -0.46}}, "run_times": ["r²SCAN+rVV10 relaxation, perturbation theory with a field and Allen–Feldman sums in our DFT code (100 atoms): 1,135 s on 16 vCPUs (AMD EPYC)."]}